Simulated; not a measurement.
{"formula": "BaCuIn2", "space_group": "Cmcm", "property": "orbital make-up of the electronic states", "method": {"name": "r²SCAN, with Löwdin's projections of the states", "program": "our DFT code", "known_error": "In our tests on 61 crystals, our DFT code and VASP agreed within 0.05 eV on a centre and 1 point on a share nine times in ten, but another choice of orbitals often changes a share by 10 to 60% of itself, and typically moves a centre by 0.1 eV, or by 0.3 for an early metal's d and 0.7 for a metal's p."}, "notes": ["Our DFT code projects the states on free atoms' orbitals, made orthogonal by Löwdin's method, and our own script averages over energy, so counts and shares are approximate.", "A shell's centre is the mean energy of the middle 80% of its filled states, over all its element's atoms, and its marks are the means around their 10% and 90% points. Its count includes its share of the bonds, so a formally empty shell has one too.", "Energies are from the Fermi level, and states are counted down to −12 eV, or −17 for Ba 5p, In 5s and In 5p. A shell may have gaps between its marks, so its centre is a mean and needn't be a level. Weight in a distant band can pull a mark far out, and the centre too.", "Densities of states are of both spins, and are converged to about 5%, except beside narrow peaks and in dips. Those at the Fermi level are averaged over about 0.1 eV, so beside a steep edge they take in its tail.", "The rest of the states lies in shells that aren't named, such as most elements' outer s, or in no orbital, as between the atoms. Most metals' empty p shells aren't projected on, so their neighbours' counts and shares take in part of that weight.", "The empty d shell of Ba is projected on for the shares, and not for the counts.", "The d shell of Ba is wide enough to take in part of the neighbours' states, so its weight at the Fermi level can be too high.", "These states are calculated without spin–orbit coupling, which would split Ba 5p and In 5p."], "structure": {"cell": {"a": 4.4, "b": 12.627, "c": 7.842}, "sites": [["Ba", "4c", 0, 0.0416, 0.25], ["Cu", "4c", 0, 0.7655, 0.25], ["In", "8f", 0, 0.327, 0.0594]], "relaxed_in": "r²SCAN", "starting_structure": "a calculated one from the Alexandria database"}, "values": {"filled_shells": {"Ba 5p": {"electrons_per_atom": 6.0, "centre_eV": -14.05, "lower_mark_eV": -14.4, "upper_mark_eV": -13.8}, "Cu 3d": {"electrons_per_atom": 9.8, "centre_eV": -3.05, "lower_mark_eV": -3.6, "upper_mark_eV": -2.5}, "In 5s": {"electrons_per_atom": 1.3, "centre_eV": -5.33, "lower_mark_eV": -8.0, "upper_mark_eV": -1.6}, "In 5p": {"electrons_per_atom": 2.6, "centre_eV": -2.35, "lower_mark_eV": -6.9, "upper_mark_eV": -0.4}}, "states_at_the_fermi_level_per_eV_per_atom": 0.42, "mean_states_per_eV_per_atom_in_ranges_from_the_fermi_level": {"−1.5 to 0 eV": 0.54, "−0.3 to 0 eV": 0.5, "0 to 0.3 eV": 0.41, "0 to 1.5 eV": 0.43}, "shares_at_the_fermi_level_percent": {"In 5p": 52, "Ba 5d": 29, "In 5s": 6, "Cu 3d": 5, "the rest": 7}, "states_at_the_fermi_level_per_eV_per_atom_of_its_element": {"Ba 5d": 0.49, "Cu 3d": 0.09, "In 5s": 0.053, "In 5p": 0.43}}, "ground_state": {"method": "r²SCAN", "program": "our DFT code", "energy_above_hull_meV_per_atom": 91, "magnetic_order": "none"}, "notes_on_the_results": {"notes": ["Within 1.5 eV of the Fermi level the density of states, per eV and atom and averaged over about 0.1 eV, is highest (0.63) at −1.25 eV. Within 1.5 eV of the Fermi level it is lowest (0.30) at +0.55 eV."]}, "run_times": {"this_property": ["Our DFT code, r²SCAN single point with density of states, 2 runs (8 atoms, 405 k-points, 2,304-point k-mesh for the density of states): 45 to 58 s each on 16 vCPUs (AMD EPYC).", "Of these, the runs added for the analysis of the shells (methods run: r²SCAN) used 12 vCPU-minutes.", "Of these, the runs added for the analysis of the Fermi level (methods run: r²SCAN) used 15 vCPU-minutes.", "A calculation may also rest on runs that weren't added for it."]}}